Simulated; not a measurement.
{"formula": "Y2Ag3AuAl4", "space_group": "P-4m2", "property": "Mössbauer parameters", "of": {"nucleus": "197Au"}, "method": {"name": "r²SCAN", "program": "dft", "known_error": "Those of linear gold(I) were 11 to 38% too small, and those of square-planar gold(III) up to 1.9 mm/s off, most of all where the measured one is near zero."}, "notes": ["Spin–orbit coupling is left out, which can move the gradients at and beside Au. In our tests it moved some heavy elements' by next to nothing, and Bi's in Bi₂Se₃ by over half.", "The line was fitted to shifts from −1.47 to +2.45 mm/s, so one outside that range may be further off."], "structure": {"cell": {"a": 4.289, "c": 10.717}, "sites": [["Y", "2g", 0, 0.5, 0.2488], ["Ag", "1a", 0, 0, 0], ["Ag", "2g", 0, 0.5, 0.6363], ["Au", "1b", 0.5, 0.5, 0], ["Al", "1c", 0.5, 0.5, 0.5], ["Al", "1d", 0, 0, 0.5], ["Al", "2g", 0, 0.5, 0.8679]], "relaxed_in": "r²SCAN", "starting_structure": "a calculated one from the Alexandria database"}, "values": {"sites": {"Au": {"isomer_shift_mm_per_s": null, "quadrupole_splitting_mm_per_s": -0.98, "Vzz_1e21_V_per_m2": -9.26, "asymmetry": 0, "Vzz_axis": "along c"}}}, "ground_state": {"method": "r²SCAN", "program": "dft", "energy_above_hull_meV_per_atom": 66, "magnetic_order": "none"}, "notes_on_the_results": {"notes": ["The parameters are for atoms at rest. Velocities are for the γ ray of 77.3 keV. The splitting has the sign of eQVzz, for the ground level's tabulated quadrupole moment Q of +547 mb (Stone, IAEA, INDC(NDS)-0833, 2021).", "At Au the isomer shift comes out as +4.15 mm/s.", "By Löwdin's projections in the DFT code, Au's d orbitals hold 9.59 electrons, and dxy + dx²−y² − (dxz + dyz)/2 − dz² is +0.01, with z along the axis of Vzz. These counts move charge from anions to cations, so they compare only between sites with like neighbours, and to about 0.03 electron. A positive imbalance makes Vzz more positive, but uneven p orbitals, which aren't counted, often outweigh it.", "The isomer shift is against a source in Pt, from the density at the nucleus by a straight line that is fitted to the measured shifts of 12 sites. It misses those by nearly a fifth of their range, so the shift isn't given as a value."]}, "run_times": {"this_property": ["r²SCAN single point with electric field gradients (10 atoms, 1,960 k-points): 2.5 min on 4 vCPUs (Intel Xeon).", "r²SCAN single point with electric field gradients on a coarser k-mesh as a check (10 atoms, 968 k-points): 48 s on 4 vCPUs (Intel Xeon).", "r²SCAN single point (10 atoms, 432 k-points): 38 s on 4 vCPUs (Intel Xeon).", "Together these used 16 vCPU-minutes."]}}